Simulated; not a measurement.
{"formula": "Ba2PbUS6", "space_group": "C2/m", "property": "band gap", "method": {"name": "HSE06, without phonons or spin–orbit coupling, but for the values that name the coupling", "program": "dft", "known_error": "In our three tests on gaps that end in an empty f level, HSE06 without spin–orbit coupling lay 0 to 1.1 eV above the measured optical gap."}, "notes": ["The change that spin–orbit coupling makes to the gap is from HSE06 made self-consistent with it.", "Coordinates of k are in the reciprocal axes of the conventional cell."], "structure": {"cell": {"a": 12.556, "b": 7.213, "c": 7.55, "beta": 124.56}, "sites": [["Ba", "4i", 0.2472, 0, 0.7344], ["Pb", "2a", 0, 0, 0], ["U", "2d", 0, 0.5, 0.5], ["S", "4i", 0.2683, 0, 0.1671], ["S", "8j", 0.0604, 0.2569, 0.3284]], "relaxed_in": "r²SCAN+rVV10", "starting_structure": "a calculated one from the Alexandria database"}, "values": {"band_gap_eV": 1.54, "gap_type": "indirect", "valence_top_at": "Γ", "conduction_bottom_at": "zone-boundary point k = (0.5, 0.5, −0.5)", "least_direct_gap_eV": 1.76, "least_direct_gap_at": "zone-boundary point k = (0.5, 0.5, −0.5)", "band_gap_with_spin_orbit_eV": 1.08, "least_direct_gap_with_spin_orbit_eV": 1.35}, "ground_state": {"method": "r²SCAN+rVV10", "program": "dft", "energy_above_hull_meV_per_atom": 27, "band_gap_eV": 0.77, "band_gap_with_spin_orbit_eV": 0.55, "magnetic_order": "none"}, "notes_on_the_results": {"notes": ["The coupling changes the ground state's gap by at most a third, and on average narrows its direct gaps by under a third of the least one, so the bands are taken not to be inverted by it."]}, "run_times": {"this_property": ["HSE06 single point with band energies, 3 runs (10 atoms): from 51 s (16 k-points, bands at 4 k-points) to 2.6 min (60 k-points, bands at 5 k-points) on 16 vCPUs, summing to 5.0 min.", "HSE06+SOC single point with band energies (10 atoms, 36 k-points, bands at 1 k-point): 10 min on 16 vCPUs (AMD EPYC).", "Together these used 4.1 vCPU-hours."]}}